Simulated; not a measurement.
{"material": "amorphous SiO₂/largely crystalline HfO₂ with an oxide layer of 75% Sc and 25% Bi", "family": "dipole layers between amorphous silica and largely crystalline hafnia", "design": {"dopant": "Bi", "codopant": "Sc", "share": 75}, "added_cations_1e14_per_cm2": {"Bi": 1.81, "Sc": 5.44}, "method": "Learned potentials made this structure. NEP89 quenched the two films, and PET-MAD relaxed them, and then, with every mass set to 25 u, melted the middle of the stack at 5000 K, held it at 3200 K for 4.5 ps, cooled it to 1400 K in 9 ps and then to 100 K, and relaxed it. r²SCAN at 500 eV (PAW, Γ point, dipole correction) then relaxed it for up to 12 steps, towards 0.12 eV/Å. Atoms tagged 0 stayed where the potentials put them, and those tagged 2 moved as one body. The undoped stacks' and crystalline oxides' values were calculated beforehand in the DFT code, with the same PAW files. A threshold shift is the vacuum step of a blank, which is the same stack with a layer of HfO₂, less this stack's.", "check_against_measurements": "This method missed its check: for six elements, differences between mean shifts were 0.32 V off, where 0.25 was allowed and predicting no change gives 0.44. That supports a large change's direction, and not its size. The other quantities are unchecked. No measured shift was compared for Bi. Measured with Sc alone, in other stacks: −0.05 V for a whole film of its oxide, with fixed charge taken out (Adachi et al., ECS Transactions 11(4), 157, 2007).", "limits": "There is no silicon channel, gate metal or fixed charge, and the layer was put at the interface by hand. The potentials have no explicit long-range electrostatics. PET-MAD's energies favour large dipoles more than r²SCAN's do, so it probably exaggerates differences between layers. The slab's free faces can set its gap. The melt's height is fixed by an assumed volume for each oxide, which the added thickness mostly repeats.", "note": "This is one small glass. Its step scatters from glass to glass by 0.6 to 1.2 V, depending on the layer, so only the mean of many is a prediction. A state's shares are as the DFT code divides it among the atoms, and another division would give other shares.", "zero_of_the_shifts": "The blank only adds HfO₂ to HfO₂, which should shift nothing, yet its vacuum step lies 0.26 ± 0.05 V from that of the stack with no layer, for an unknown cause. So the zero of these shifts is unsure by about that much, and those from the blank were mostly more negative than the measured ones.", "threshold_shift_of_all_cells_V": {"mean": -0.292, "standard_error": 0.066, "cells": 126, "mean_from_the_stack_with_no_layer": -0.022}, "r2SCAN": {"vacuum_step_hafnia_less_silica_eV": -0.19, "slab_gap_eV": 3.514, "highest_filled_state_shares": {"O": 0.95, "Si": 0.0, "Hf": 0.05, "Bi": 0.0, "Sc": 0.0}, "lowest_empty_state_shares": {"O": 0.43, "Si": 0.03, "Hf": 0.01, "Bi": 0.47, "Sc": 0.07}, "threshold_shift_V": -1.455, "largest_force_left_eV_per_angstrom": 0.083, "dopants": {"Bi": {"effective_coordination_number": 4.48, "oxygen_bond_angstrom": 2.269, "share_of_its_oxygens_on_Si": 0.64, "share_of_its_oxygens_on_Hf": 0.18}, "Sc": {"effective_coordination_number": 4.93, "oxygen_bond_angstrom": 2.087, "share_of_its_oxygens_on_Si": 0.54, "share_of_its_oxygens_on_Hf": 0.46}}, "Si_O_Si_bridges": 37, "oxygens_on_one_Si": 21, "O_O_bonds": 0}, "structure_from_the_learned_potentials": {"cell_angstrom": [10.5, 10.5, 29.0], "elements": "O Si Si O O Si Si O O Si O O Si O O O O O Si O O O O O O O O O Si O O Si O O O Si Si O O O Si O O O Si O O Si O O Si Si Si O Si O O O O Si O O Si Si Si O Si Si O O O O O O Hf O Hf Hf O O O O Hf Hf O Hf O O O O O O Hf Hf O O Hf Hf O O Hf O O Hf Hf O O O O Hf Hf O O Hf O O Hf O O O O O Hf O O Hf O Hf O Hf O O O O Hf O O O Hf O O O O Hf Bi O O O O Sc O O Bi O Sc O Sc Sc O Sc O O Sc O", "tags": "01110100000101101000111101010101000000001111011110100011100101011101100111221122212122111222121122112212222111121121112212121211122222121122112111111111111111111111", "positions_angstrom": [[0.079, 10.281, 7.754], [2.381, 1.375, 17.56], [9.101, 6.018, 12.546], [1.285, 3.538, 9.882], [1.404, 2.57, 7.55], [6.998, 3.073, 9.217], [5.028, 10.358, 7.118], [2.867, 2.865, 5.44], [10.083, 4.404, 7.774], [9.795, 4.608, 6.162], [2.537, 8.238, 8.523], [10.462, 2.514, 11.825], [1.362, 2.436, 5.929], [9.378, 9.564, 12.229], [6.24, 1.783, 9.784], [9.0, 10.304, 5.595], [9.098, 7.15, 11.34], [5.268, 10.115, 8.698], [1.043, 3.939, 8.35], [8.203, 4.44, 5.811], [8.705, 9.274, 9.587], [2.426, 1.96, 12.476], [3.463, 7.33, 11.777], [0.53, 8.749, 10.269], [4.459, 1.349, 6.815], [8.075, 1.453, 12.115], [0.972, 0.906, 5.538], [3.682, 10.079, 12.964], [0.024, 10.211, 6.117], [2.629, 4.917, 12.12], [4.045, 9.175, 6.586], [6.772, 5.483, 11.036], [6.815, 3.069, 7.594], [0.403, 8.743, 5.596], [2.076, 5.134, 7.955], [9.358, 0.05, 8.807], [3.682, 5.298, 8.177], [0.218, 3.483, 5.402], [10.279, 6.094, 5.713], [7.656, 1.917, 5.476], [3.843, 1.1, 12.471], [2.406, 8.473, 16.688], [1.589, 0.524, 18.738], [4.96, 1.834, 13.355], [0.621, 7.326, 6.336], [3.9, 5.461, 9.78], [5.969, 9.858, 11.211], [5.455, 0.399, 10.125], [7.993, 4.939, 11.907], [2.228, 7.192, 6.125], [5.593, 1.542, 14.889], [4.264, 2.882, 6.286], [7.805, 0.562, 6.34], [8.265, 0.832, 7.885], [9.082, 2.078, 11.079], [6.058, 6.778, 11.462], [8.459, 3.055, 9.925], [6.435, 10.212, 6.336], [4.238, 3.925, 7.544], [2.908, 6.015, 10.962], [4.31, 6.599, 7.424], [1.518, 6.432, 10.184], [3.308, 7.849, 7.134], [7.713, 6.145, 15.373], [1.177, 7.686, 9.221], [9.851, 1.017, 10.0], [7.058, 3.302, 6.024], [9.512, 8.682, 10.929], [4.077, 1.053, 10.811], [5.545, 3.432, 5.407], [0.199, 7.421, 7.92], [1.398, 2.71, 17.42], [9.909, 7.3, 19.932], [6.476, 3.457, 18.558], [4.176, 3.787, 22.072], [0.294, 3.79, 23.547], [5.736, 9.337, 19.365], [3.424, 7.35, 18.065], [5.592, 5.542, 21.589], [3.062, 5.537, 21.784], [2.736, 0.286, 23.595], [2.222, 5.656, 17.92], [6.84, 2.036, 23.173], [0.919, 5.706, 19.534], [8.313, 5.538, 21.785], [6.841, 9.036, 23.173], [9.447, 2.266, 17.522], [4.922, 0.139, 15.459], [9.237, 3.544, 19.873], [7.985, 7.286, 23.596], [5.545, 3.79, 23.544], [5.589, 2.04, 21.587], [1.187, 4.847, 16.399], [1.591, 9.035, 23.174], [1.894, 0.69, 16.112], [7.55, 5.72, 18.882], [1.591, 5.536, 23.175], [4.177, 7.287, 22.074], [0.513, 3.338, 14.914], [7.171, 1.284, 14.756], [1.59, 2.036, 23.173], [0.295, 0.29, 23.546], [4.777, 5.75, 17.647], [9.428, 3.787, 22.073], [9.427, 7.289, 22.073], [0.294, 7.292, 23.549], [0.34, 2.041, 21.589], [4.26, 8.033, 14.499], [9.859, 0.33, 19.982], [8.649, 7.32, 18.288], [5.615, 5.321, 19.425], [3.063, 9.036, 21.785], [2.904, 4.986, 15.322], [8.33, 3.956, 18.054], [7.986, 0.286, 23.595], [10.131, 5.344, 17.971], [8.187, 0.023, 13.58], [4.42, 3.818, 20.0], [2.735, 7.284, 23.597], [3.062, 2.039, 21.783], [6.765, 9.073, 13.842], [8.312, 9.038, 21.784], [0.029, 1.704, 15.923], [2.737, 3.786, 23.598], [10.141, 8.76, 17.755], [9.426, 0.288, 22.071], [4.288, 0.201, 20.026], [5.218, 1.934, 19.334], [7.471, 8.437, 19.221], [4.176, 0.288, 22.072], [5.544, 0.291, 23.545], [0.342, 5.542, 21.59], [8.313, 2.038, 21.783], [5.544, 7.29, 23.548], [0.549, 9.252, 19.47], [0.341, 9.04, 21.588], [1.938, 7.676, 19.454], [6.542, 0.556, 18.869], [6.841, 5.536, 23.174], [5.591, 9.04, 21.59], [4.61, 7.219, 19.837], [6.101, 6.181, 15.114], [7.987, 3.786, 23.597], [0.229, 2.242, 19.435], [2.403, 6.877, 13.844], [5.284, 2.908, 15.677], [0.024, 5.355, 12.759], [8.493, 6.47, 13.972], [1.479, 8.841, 14.226], [5.176, 8.508, 12.456], [8.139, 4.809, 16.173], [9.697, 0.172, 14.972], [1.577, 1.545, 10.49], [0.58, 6.51, 15.561], [5.912, 8.496, 15.611], [6.414, 4.523, 9.81], [1.169, 3.762, 12.917], [0.519, 8.459, 15.91], [7.903, 7.51, 16.308], [4.833, 4.756, 15.89], [3.877, 1.743, 17.846], [1.373, 3.807, 19.835], [3.128, 9.736, 15.019], [5.043, 8.623, 17.552]]}, "structure_after_r2SCAN": {"cell_angstrom": [10.5, 10.5, 29.0], "elements": "O Si Si O O Si Si O O Si O O Si O O O O O Si O O O O O O O O O Si O O Si O O O Si Si O O O Si O O O Si O O Si O O Si Si Si O Si O O O O Si O O Si Si Si O Si Si O O O O O O Hf O Hf Hf O O O O Hf Hf O Hf O O O O O O Hf Hf O O Hf Hf O O Hf O O Hf Hf O O O O Hf Hf O O Hf O O Hf O O O O O Hf O O Hf O Hf O Hf O O O O Hf O O O Hf O O O O Hf Bi O O O O Sc O O Bi O Sc O Sc Sc O Sc O O Sc O", "tags": "01110100000101101000111101010101000000001111011110100011100101011101100111221122212122111222121122112212222111121121112212121211122222121122112111111111111111111111", "positions_angstrom": [[0.079, 10.281, 7.754], [2.002, 1.57, 17.224], [9.048, 6.018, 12.384], [1.279, 3.551, 9.876], [1.404, 2.57, 7.55], [7.025, 3.092, 9.204], [5.028, 10.358, 7.118], [2.867, 2.865, 5.44], [10.083, 4.404, 7.774], [9.795, 4.608, 6.162], [2.537, 8.238, 8.523], [10.477, 2.539, 11.823], [1.362, 2.436, 5.929], [9.186, 9.498, 12.176], [6.291, 1.793, 9.759], [9.0, 10.304, 5.595], [9.08, 7.109, 11.152], [5.268, 10.115, 8.698], [1.043, 3.939, 8.35], [8.203, 4.44, 5.811], [8.676, 9.26, 9.514], [2.485, 2.08, 12.435], [3.414, 7.448, 11.612], [0.499, 8.767, 10.264], [4.459, 1.349, 6.815], [8.042, 1.526, 12.056], [0.972, 0.906, 5.538], [3.661, 10.18, 12.81], [0.024, 10.211, 6.117], [2.677, 4.974, 12.059], [4.045, 9.175, 6.586], [6.706, 5.501, 10.959], [6.815, 3.069, 7.594], [0.403, 8.743, 5.596], [2.076, 5.134, 7.955], [9.358, 0.05, 8.807], [3.682, 5.298, 8.177], [0.218, 3.483, 5.402], [10.279, 6.094, 5.713], [7.656, 1.917, 5.476], [3.881, 1.197, 12.339], [2.063, 8.754, 16.408], [1.258, 0.686, 18.402], [5.082, 1.927, 13.092], [0.621, 7.326, 6.336], [3.914, 5.476, 9.76], [5.994, 9.942, 11.196], [5.466, 0.446, 10.086], [7.94, 4.927, 11.788], [2.228, 7.192, 6.125], [5.512, 1.729, 14.708], [4.264, 2.882, 6.286], [7.805, 0.562, 6.34], [8.265, 0.832, 7.885], [9.098, 2.13, 11.06], [6.018, 6.81, 11.368], [8.499, 3.094, 9.879], [6.435, 10.212, 6.336], [4.238, 3.925, 7.544], [2.912, 6.058, 10.908], [4.31, 6.599, 7.424], [1.494, 6.433, 10.154], [3.308, 7.849, 7.134], [7.438, 6.197, 15.027], [1.164, 7.705, 9.218], [9.824, 1.007, 10.014], [7.058, 3.302, 6.024], [9.444, 8.667, 10.86], [4.067, 1.123, 10.679], [5.545, 3.432, 5.407], [0.199, 7.421, 7.92], [0.949, 2.847, 17.125], [9.55, 7.502, 19.573], [6.097, 3.67, 18.21], [3.808, 4.005, 21.689], [-0.074, 4.008, 23.164], [5.384, 9.57, 19.012], [3.038, 7.544, 17.717], [5.223, 5.76, 21.206], [2.693, 5.755, 21.401], [2.367, 0.504, 23.212], [1.836, 5.855, 17.493], [6.471, 2.254, 22.79], [0.564, 5.887, 19.178], [7.945, 5.755, 21.401], [6.472, 9.253, 22.79], [9.022, 2.42, 17.24], [4.684, 0.432, 15.258], [8.902, 3.788, 19.516], [7.617, 7.503, 23.213], [5.176, 4.008, 23.161], [5.22, 2.258, 21.204], [0.686, 5.119, 16.028], [1.222, 9.252, 22.791], [1.541, 0.886, 15.776], [7.177, 5.926, 18.504], [1.222, 5.754, 22.792], [3.809, 7.505, 21.69], [0.066, 3.484, 14.695], [7.095, 1.397, 14.694], [1.222, 2.254, 22.789], [-0.074, 0.508, 23.163], [4.412, 5.972, 17.206], [9.059, 4.005, 21.689], [9.058, 7.506, 21.69], [-0.075, 7.509, 23.166], [-0.029, 2.259, 21.206], [3.974, 8.115, 14.377], [9.508, 0.528, 19.599], [8.324, 7.519, 17.946], [5.239, 5.539, 19.033], [2.694, 9.254, 21.401], [2.4, 4.938, 14.868], [7.949, 4.14, 17.735], [7.617, 0.503, 23.212], [9.756, 5.562, 17.609], [7.953, 0.047, 13.441], [4.041, 4.05, 19.611], [2.367, 7.502, 23.214], [2.694, 2.256, 21.4], [6.518, 9.145, 13.764], [7.944, 9.255, 21.401], [-0.391, 1.862, 15.675], [2.368, 4.004, 23.215], [9.803, 8.945, 17.393], [9.058, 0.506, 21.688], [3.907, 0.421, 19.634], [4.829, 2.159, 18.971], [7.113, 8.668, 18.788], [3.807, 0.505, 21.688], [5.175, 0.509, 23.162], [-0.027, 5.759, 21.207], [7.944, 2.256, 21.4], [5.175, 7.508, 23.165], [0.204, 9.451, 19.113], [-0.028, 9.258, 21.205], [1.576, 7.84, 19.114], [6.17, 0.788, 18.51], [6.472, 5.754, 22.791], [5.222, 9.258, 21.206], [4.24, 7.413, 19.451], [5.836, 6.213, 14.718], [7.618, 4.004, 23.214], [-0.141, 2.434, 19.081], [2.081, 7.19, 13.569], [5.122, 3.151, 15.363], [-0.015, 5.402, 12.636], [8.33, 6.569, 13.717], [1.328, 9.156, 13.893], [5.065, 8.57, 12.349], [7.913, 4.878, 15.804], [9.475, 0.118, 14.811], [1.548, 1.579, 10.527], [0.284, 6.849, 15.217], [5.653, 8.44, 15.465], [6.379, 4.524, 9.741], [1.249, 3.892, 12.961], [0.194, 8.861, 15.54], [7.554, 7.55, 15.988], [4.399, 4.913, 15.476], [3.486, 2.02, 17.468], [1.029, 4.01, 19.458], [2.965, 9.948, 14.876], [4.661, 8.836, 17.223]]}, "run_times": ["melt and quench of 2 cells with the learned potential PET-MAD, 64 runs (164 atoms): 3,296 to 5,388 s each on 4 vCPUs (AMD EPYC).", "r²SCAN relaxation, 126 runs (164 atoms): 92 to 1,962 s each on 16 vCPUs (AMD EPYC, Intel Xeon).", "HSE06 single point, 4 runs (164 atoms): 405 to 858 s each on 16 vCPUs (AMD EPYC, Intel Xeon)."]}